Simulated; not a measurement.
{"formula": "V6CoNi", "space_group": "Pm-3", "property": "electric field gradients and quadrupole couplings", "method": {"name": "r²SCAN", "program": "dft", "known_error": "In our tests on 74 crystals, 83 quadrupole couplings of various elements lay typically 10% from the measured ones, and within 25% four times in five, though small ones can be far off."}, "notes": ["The gradients are for atoms at rest. Vzz is the tensor's principal value of largest size. A coupling is the size of eQVzz/h, for the isotope's tabulated quadrupole moment Q (Stone, IAEA, INDC(NDS)-0833, 2021).", "The remaining notes are on the crystal's structure and ground state.", "r²SCAN puts the magnetic metals Cr, Fe and Co too low in energy beside many of their compounds, so one that has been made can seem unstable, most of all where that element is among its competing phases."], "values": {"sites": {"V": {"Vzz_1e21_V_per_m2": 3.62, "asymmetry": 0.28, "Vzz_axis": "along ⟨100⟩ (towards a neighbouring V)", "isotope": "51V", "quadrupole_coupling_size_MHz": 4.56, "highest_NQR_line_MHz": 0.969}, "Co": {"Vzz_1e21_V_per_m2": 0.0}, "Ni": {"Vzz_1e21_V_per_m2": 0.0}}}, "structure": {"cell": {"a": 4.625}, "sites": [["V", "6f", 0.249, 0, 0.5], ["Co", "1a", 0, 0, 0], ["Ni", "1b", 0.5, 0.5, 0.5]], "relaxed_in": "r²SCAN", "starting_structure": "a calculated one from the Materials Project"}, "ground_state": {"method": "r²SCAN", "program": "dft", "energy_above_hull_meV_per_atom": 3, "magnetic_order": "none"}, "notes_on_the_results": {"notes": ["By Löwdin's projections, V's d orbitals hold 4.04 electrons, and dxy + dx²−y² − (dxz + dyz)/2 − dz² is −0.37, with z along the axis of Vzz. These counts move charge from anions to cations, so they compare only between sites with like neighbours, and to about 0.03 electron. A positive imbalance makes Vzz more positive, but uneven p orbitals, which aren't counted, often outweigh it."]}, "run_times": {"this_property": ["r²SCAN single point with electric field gradients (8 atoms, 4,000 k-points): 15 s on 16 vCPUs (AMD EPYC).", "r²SCAN single point with electric field gradients (8 atoms, 2,000 k-points): 23 s on 4 vCPUs (AMD EPYC).", "r²SCAN single point (8 atoms, 864 k-points): 20 s on 4 vCPUs (AMD EPYC).", "Together these used 6.9 vCPU-minutes."]}}